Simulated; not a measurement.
{"formula": "BaSrMn2O5", "space_group": "P4/mmm", "property": "magnetic ordering temperature, exchange couplings and magnons", "method": {"name": "r²SCAN linear response, with a classical Monte Carlo", "program": "The DFT code and UppASD 6.0.2"}, "notes": ["These values belong to the calculated collinear order, which may well not be the real one, and another order would have others.", "The spins are turned slightly, with all the electrons free to relax, and the energy is mapped on E = −Σ J e·e over pairs of unit vectors, so a positive J favours parallel spins.", "The magnons are from linear spin-wave theory without anisotropy.", "The response leaves out the U with which the crystal was relaxed.", "The Curie–Weiss temperature is much rougher than an ordering temperature, and can have the wrong sign where couplings compete.", "A coupling's neighbours are the number of such pairs that an atom of its first site has, on average.", "With the same couplings, quantum spins S would have mean-field and Curie–Weiss temperatures (S + 1)/S times as large as these classical ones.", "The remaining notes are on the crystal's structure and ground state.", "In our tests on oxides, the gap in r²SCAN with a U missed measured ones by 0.5 eV on average, and was about as often too wide as too narrow.", "r²SCAN+U can choose the wrong magnetic order, or give one to a crystal that really has none."], "values": {"neel_temperature_K": 241, "mean_field_temperature_K": 464, "curie_weiss_temperature_K": -499, "model_keeps_the_order": true, "magnon_bandwidth_meV": 67, "fastest_magnon_speed_km_per_s": 27, "slowest_magnon_speed_km_per_s": 14, "mean_spins_with_what_they_induce_μB": {"Mn": 3.72}, "chief_couplings": [{"pair": "Mn–Mn", "distance_Å": 3.87, "neighbours": 4, "spins": "opposed", "J_meV": -11.0}, {"pair": "Mn–Mn", "distance_Å": 3.9, "neighbours": 1, "spins": "opposed", "J_meV": -12.5}, {"pair": "Mn–Mn", "distance_Å": 4.03, "neighbours": 1, "spins": "opposed", "J_meV": -66.9}, {"pair": "Mn–Mn", "distance_Å": 5.47, "neighbours": 4, "spins": "parallel", "J_meV": -0.6}, {"pair": "Mn–Mn", "distance_Å": 5.58, "neighbours": 4, "spins": "parallel", "J_meV": -0.9}, {"pair": "Mn–Mn", "distance_Å": 7.93, "neighbours": 2, "spins": "parallel", "J_meV": 2.0}]}, "structure": {"cell": {"a": 3.866, "c": 7.925}, "sites": [["Ba", "1a", 0, 0, 0], ["Sr", "1b", 0, 0, 0.5], ["Mn", "2h", 0.5, 0.5, 0.2542], ["O", "1c", 0.5, 0.5, 0], ["O", "4i", 0, 0.5, 0.2871]], "relaxed_in": "r²SCAN+U (U = 1.7 eV on Mn)", "starting_structure": "a calculated one from the Alexandria database"}, "ground_state": {"method": "r²SCAN+U", "program": "dft", "energy_above_hull_meV_per_atom": 29, "magnetic_order": "antiferromagnetic"}, "notes_on_the_results": {"notes": ["In this calculation it is an insulator.", "All of one atom's couplings add up to: Mn +120 meV. In such a sum each counts as positive where it favours this order. The model fades them out between 7 and 14 Å, and each sum is of the faded ones, though the chief couplings are given whole. In the model, parallel spins lie 124 meV per spin above this order, with the structure held.", "In the model this order is stable against every small turn, so no spiral, canting or other order lies lower.", "The response is on a k-mesh of 72 points, with a smearing of 0.05 eV.", "For Cr, Mn, Fe and Ni, r²SCAN's couplings are usually too strong (judging by Alaei et al., arXiv:2504.15764). Classical spins order too low, which partly hides that in the temperature."]}, "run_times": {"this_property": ["r²SCAN single point (18 atoms, 64 k-points, spin-polarised, light settings): 20 s on 4 vCPUs (AMD EPYC).", "r²SCAN single point with exchange couplings (18 atoms, 72 k-points, spin-polarised): 3.0 min on 16 vCPUs (Intel Xeon).", "UppASD, classical Heisenberg Monte Carlo temperature scan with the model's ground state and spin waves (4 spins and 372 couplings per cell, supercells of some thousands of spins): 1.7 min on 2 vCPUs (AMD EPYC).", "Together these used 52 vCPU-minutes."]}}